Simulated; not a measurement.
{"formula": "RbZr2(PO4)3", "space_group": "R-3c", "property": "point defect", "of": {"defect": "Al on Zr's site"}, "method": {"name": "HSE06 supercell at one k-point, with the atoms held where r²SCAN left them after a search in PBEsol, and corrected for its size", "program": "VASP 6.6.1, with our DFT code for the band gap and the permittivities, and pydefect 0.10.1 for the correction", "known_error": "Only two deep acceptors' levels were checked, which were 0.06 and 0.13 eV deeper than measured; it binds localised holes less deeply than our study in r²SCAN, by up to 2 eV in the widest gaps."}, "notes": ["Charges from +3 to −1 were calculated, in a supercell of 108 atoms whose images lie 9.6 Å apart. There, at one mean-value k-point, away from Γ, VASP relaxed 16 defect structures with PBEsol, and then, with r²SCAN, the best at each charge that the defect held. A relaxation stops, often at its first step in the second functional, once it is predicted to gain under 4 meV more in the first or 8 meV in the second, and that gain is counted. One that runs out of steps may have up to 50 meV left. The size correction (after Kumagai and Oba) uses a static permittivity of 9.5 to 9.7 by axis.", "Only the nearest neighbours are listed, so longer bonds may be left out.", "The remaining notes are on the crystal's structure and ground state.", "The gap in r²SCAN is typically 20 to 30% too narrow, by our tests."], "caution": "Some of these results are doubtful; see the notes after them.", "structure": {"cell": {"a": 8.707, "c": 24.529}, "sites": [["Rb", "6b", 0, 0, 0], ["Zr", "12c", 0, 0, 0.1511], ["P", "18e", 0.2848, 0, 0.25], ["O", "36f", 0.0262, 0.2017, 0.9004], ["O", "36f", 0.0548, 0.2143, 0.2009]], "relaxed_in": "r²SCAN", "starting_structure": "a calculated one from the Materials Cloud three-dimensional crystals database, as copied in the data set Massive Atomic Diversity"}, "values": {"host_band_gap_eV": 6.33, "stable_charges": [0, -1], "further_charges_may_be_stable": true, "transition_levels": [{"charges": "0/-1", "above_valence_band_eV": 0.86, "below_conduction_band_eV": 5.47}]}, "ground_state": {"method": "r²SCAN", "program": "our DFT code", "energy_above_hull_meV_per_atom": 0, "magnetic_order": "none"}, "notes_on_the_results": {"notes": ["VASP then ran HSE06 on two of the defect's structures and on the perfect cell, with the atoms held. Those are the states that were stable in r²SCAN or might become so, and the hybrid hasn't tested any other charge. The valence-band top is the perfect cell's highest level, moved by r²SCAN's step from its k-point to the true top, and the gap of 6.3 eV is HSE06's by our DFT code.", "As the Fermi level rises through the gap, the defect's charge goes from 0 to −1. (0/−1) lies 0.86 eV above the valence-band top and 5.47 eV below the conduction-band bottom. No positive state was found to be stable in the gap (but no starting structure put a second hole into the first one's distortion).", "Counting from the valence-band top, the study from r²SCAN's energies, in the same gap, has (0/−1) at 1.73 eV. That study's energy at a charge of 0 isn't plain r²SCAN's, whose self-interaction tends to spread a carrier. The trapped hole's energy is taken from its orbital, as calculated in the same structure without that carrier.", "At a charge of −1, it has 6 O at 1.92 to 1.98 Å, where Zr had 6 O at 2.08 Å. At a charge of 0, with one unpaired electron and 72% of the atoms' spin on one O, it has 5 O at 1.82 to 1.93 Å, where Zr had 6 O at 2.08 Å (of which 1 O is now 2.30 Å away).", "With self-interaction taken out, the study in r²SCAN traps a hole 1.73 eV from the valence-band top, at a charge of 0. Methods can differ by half an eV or more on such a carrier, even on one structure.", "HSE06 often makes so wide a gap too narrow, by a few tenths of an eV or, in the widest, by over 2 eV, so levels may lie further from one edge or both than is given, and one just inside the true gap may be missed."]}, "run_times": {"this_property": ["Our DFT code, r²SCAN single point (36 atoms, 25 k-points): 17 s on 4 vCPUs (Intel Xeon).", "Our DFT code, HSE06 single point with band energies (36 atoms, 16 k-points, bands at 2 k-points): 89 s on 16 vCPUs (AMD EPYC).", "Our DFT code, r²SCAN single point with band energies (36 atoms, 50 k-points, bands at 4 k-points): 13 s on 16 vCPUs (Intel Xeon).", "Our DFT code, r²SCAN DFPT Γ-point phonons, permittivity and Born charges with their ground state (36 atoms, 25 k-points, further k-points of its own for the field's response): 81 s on 16 vCPUs (AMD EPYC).", "pydefect, finite-size charge corrections, 25 runs: 2 to 4 s each on 4 vCPUs, summing to 69 s.", "Its runs, timed or not, include those on the perfect crystal, and the semilocal search for the defect's structures."]}}